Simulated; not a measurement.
{"formula": "Sc3MnC3", "space_group": "Cmcm", "property": "magnetic moments under pressure", "method": {"name": "r²SCAN, from cells of slightly less and more volume with the shape and atoms relaxed, at 0 K", "program": "dft", "known_error": "In our tests of r²SCAN on three strongly magnetic metals, the net moment's fall with pressure was within 12% of the measured one in two of them, but three times too small in YFe₂, and in 29 crystals whose d ln m/d ln V was 1 or more, another meta-GGA found no magnetic order in half, and typically differed by a factor of two in the rest."}, "notes": ["The remaining notes are on the crystal's structure and ground state.", "r²SCAN can give a metal moments that are too large, or that the real one lacks, and can choose the wrong order."], "structure": {"cell": {"a": 8.112, "b": 9.675, "c": 4.7}, "sites": [["Sc", "4c", 0, 0.1085, 0.25], ["Sc", "8g", 0.2191, 0.3806, 0.25], ["Mn", "4c", 0, 0.6924, 0.25], ["C", "4c", 0, 0.8787, 0.25], ["C", "8g", 0.2066, 0.6235, 0.25]], "relaxed_in": "r²SCAN", "starting_structure": "a calculated one, made by putting other elements into a structure from the Materials Project or the Crystallography Open Database and relaxing it with the learned potential PET-OMat"}, "values": {"log_moment_slope_with_log_volume": 5.57, "hydrostatic_bulk_modulus_GPa": 130}, "ground_state": {"method": "r²SCAN", "program": "dft", "energy_above_hull_meV_per_atom": 25, "magnetic_order": "antiferromagnetic"}, "notes_on_the_results": {"notes": ["With 2% less and more volume (steps of 0.02 in ln V), and the shape and atoms relaxed, in the same magnetic order, the pressure changes by +2.64 and −2.58 GPa, which is a bulk modulus of 130 GPa. Each 1% of volume changes a by 0.40%, b by 0.35% and c by 0.24%.", "The integral of the spin density's size, which is 0.29 μB per atom, changes by −12.60% when squeezed and by +9.66% when stretched, so d ln m/d ln V is 5.57."]}, "run_times": {"this_property": ["r²SCAN relaxation in a fixed cell, 8 runs (14 atoms, 512 k-points, spin-polarised): from 40 s (2 steps) to 92 s (4 steps) on 16 vCPUs, summing to 8.8 min."]}}